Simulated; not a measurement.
{"title": "Selective deposition: a molecule's loss from a full layer of BuPO₃H₂ [butylphosphonic acid] on bare Co(0001), by H₂O [water]", "notation": "A star marks what is bound to the surface. Where an atom or a bond is called the face's, it may be the layer's.", "scope": "Only a few sorts of loss were searched, and “the by-product” is whatever leaves the layer. The co-reactant has to react within the layer. Any that splits elsewhere on the metal and diffuses in is left out. No other isomer of what leaves was searched.", "series": [{"series": "Selective deposition: a molecule's loss from a layer of BuPO₃H₂ [butylphosphonic acid] on each surface, by H₂O [water]", "what_changes": "the surface"}, {"series": "Selective deposition: a molecule's loss from a layer of each inhibitor on bare Co(0001), by H₂O [water]", "what_changes": "the inhibitor"}, {"series": "Selective deposition: a molecule's loss from a layer of BuPO₃H₂ [butylphosphonic acid] on bare Co(0001), by each co-reactant", "what_changes": "the co-reactant"}], "method": {"slab": "The slab was cut from the bulk crystal, with 4 atomic layers. The lowest 2 are held at the bulk's places. Its pattern was then repeated in a wider cell. It carries a layer of PC₄H₁₀O₃ from BuPO₃H₂, held by O–Co bonds (BuPO₃H₂ → PC₄H₁₀O₃* + ½ H₂), with 8 in the cell, or 5.4 per nm². Learned potentials proposed that packing, and it's full by our own criterion. For each sort of loss up to three molecules were tried, from the half that the potential finds better held (or the nearest pairs, for a disulfide), and the easiest is given. A weaker one may go sooner, and the last ones later. For this record DFT relaxed all but the 56 held atoms of the slab's 256 (Co₁₁₂P₈C₃₂H₈₀O₂₄), in a periodic cell of 13.03 by 13.03 Å at 120° (1.47 nm²) that is 30 Å high.", "dft": "Plane-wave PAW DFT in our DFT code, with a cutoff of 540 eV (around which the plane waves fade out), a 2×2 mesh of k-points shifted from Γ by 0.5 and 0.5 of a step, Gaussian smearing of 0.2 eV and a dipole correction. Each gas is one molecule in a box, at the same cutoff. Structures were converged on r²SCAN+rVV10's own forces, to 0.03 eV/Å unless a doubt says otherwise, by our optimiser, in which a learned potential only chooses the next point. Each energy is then a single point with a search for lower electronic states, magnetic ones included. That search keeps the slab's magnetic order.", "search_for_poses": "The bound state is the lowest unreacted one that the searches for reactions met, so only places near the reacting sites were tried.", "search_for_reactions": "The sorts of reaction were chosen by rule, from the molecule's groups and the face's sites. Each was searched with the potential PET-MAD (PET-MAD-S 1.6, learned from r²SCAN without spin), with D3(BJ) added, from many docked starts at a few sites of each kind, by climbing from half-made bonds and by driving them. DFT followed the likeliest paths of the likeliest sorts, going by their tops and by how firmly their products are held. A product is its own path's, and a lower one may lie at another site. A saddle has a negative curvature in DFT, and was followed down on both sides. No barrier was searched for between the gas, the bound state and a path's own start. A lower path, or another reaction altogether, may exist.", "warnings": "The optimiser's points go through the program's interface for dynamics, which can warn of a trajectory's energy whenever the search jumps to an unrelated structure. A real change of electronic state at a given structure shows against its single point, and is then listed as a doubt.", "states": "All of these are r²SCAN+rVV10's, unless a key names another method. An atom's number is its place in the cell, and a bonded neighbour is any atom within about 1.3 times the sum of the covalent radii, which at a saddle can be a mere contact. Energies count from the surface before the step, with any arriving gas far away. An imaginary wavenumber is from DFT's curvature along a direction that the optimiser's model gave, so its size is a lower limit. Atoms' moments are Hirshfeld's. Where a molecule has no bound empty level, its LUMO is a state of its box. A d band's centre is taken from 10 eV below the Fermi level to 5 eV above. The dipole is the whole cell's, and is positive where its positive end is on top. Lists of vibrations hold the other atoms still, and so can give a smaller imaginary one. Positions are those of the molecule and the atoms that hold it, with the vacuum along +z."}, "known_errors": ["This method's transition states missed our check against measurements: r²SCAN+rVV10 put 18 of 19, mostly of small molecules on silicon and metals, lower against the gas than experiments do, and was off by 0.38 eV on average (76% of their mean size, or 3.7 decades in a rate at 250 °C), and rev-vdW-DF2 by 0.30 eV (59%). A second check judged r²SCAN+rVV10's mean errors by pass marks that we fixed beforehand. Its measurements are mostly of small molecules, and its desorptions mostly of weakly bound ones, near 200 K. The 55 free-energy barriers to desorption from metals were 22% off, mostly too high, which passes, but is no better than guessing one value for all (rev-vdW-DF2 was 30% off, mostly too low, and misses). Without Au and Ag r²SCAN+rVV10's error is 32%, which would miss. The 31 on bare oxides and graphite were 18% off, which passes (rev-vdW-DF2 was 29% off, and misses). The 20 prefactors of desorption were 1.5 decades off, mostly too high, which only just passes, but is no better than guessing one value for all. The 16 free-energy barriers to a first reaction on metals were 26% off, mostly too low, which misses (rev-vdW-DF2 was 26% off, mostly too low, and misses). The 14 free-energy barriers to a layer's decomposition on metals were 51% off, mostly too high, which misses, and is no better than guessing one value for all (rev-vdW-DF2 was 50% off, and misses). The worst was four times too high, in a perfect layer that left its fragments no free site, and 3 more layers gave no value. The 10 chances that a precursor reacts at a collision were 4.2 decades off, too high in 8, which misses, and is no better than guessing one value for all (rev-vdW-DF2 was 4.0 decades off, too high in 8, and misses). About half of those references are our estimates from the dose that saturates a face, whereas the calculation is for its best site. The 12 chances that H₂ or CH₄ reacts at a collision with a metal were 1.6 decades off, too high in 12, which passes (rev-vdW-DF2 was 1.0 decades off, too high in 10, and passes). The 43 full layers' densities were 27% off, which misses. On metals the outcome was right for 42 of 43 molecules that react on heating, and 18 of 27 that leave whole, which misses. Another 5 of its slowest cases hadn't ended. No rate was checked for a precursor of Mo, Ru or Hf, on a native oxide, or for any precursor on a layer.", "Four cases with cobalt's spin, three of them on its oxide, were repeated in VASP as r²SCAN+rVV10 single points. Of their 14 energies, 12 agree within 0.03 eV (by 1% of their mean size, on average). The other two are 0.4 and 1.1 eV higher in VASP (32% and 24%), which kept another spin in the first, and probably another electronic state in the second. Two repeats on the metal didn't finish.", "Outside the rates, energies are electronic ones, extrapolated to no smearing, with no zero-point, thermal or entropy terms and no spin–orbit coupling. They hold for this slab and coverage, and the slab's size wasn't varied for this case.", "The layer is one small, perfect patch, and its neighbours' rearranging adds noise to every energy. A molecule beside a gap, a step or an earlier loss may go much sooner. One that has made further bonds to the face or to its neighbours, which this layer leaves out, may go much later.", "These are calculated steps on ideal slabs, and no forecast of whether or where a film grows, even where the methods agree. A rule that we built on such steps called 22 of 50 published cases of selective deposition rightly (44%), where always saying “no selectivity” gets 25."], "doubts": ["Some of these results are doubtful; see the notes after them."], "binding": {"value": {"quantity": "adsorption energy, which is negative where it binds. With its sign turned it's the barrier to desorption, if none lies in the way of adsorption", "eV": {"r²SCAN+rVV10": -0.27, "optB88-vdW": 0.0, "rev-vdW-DF2": 0.0, "RPBE": 1.09}, "agreement": "The slab's 3 methods with dispersion span 0.27 eV, or 100% of r²SCAN+rVV10's value. RPBE, without dispersion, has the opposite sign to r²SCAN+rVV10."}, "held_by": "1 bond between its O and the face's Co, 4 hydrogen bonds between its H and the face's O and 1 hydrogen bond between its H and the face's P", "shortest_distances_Å": {"its O to the face's Co": 2.03, "its H to the face's O": 1.74, "its H to the face's P": 2.51}, "states": {"the surface alone": {"bonded_neighbours_Å": {"Co109": "9 Co at 2.32 to 2.51", "O156": "H166 1.01, P153 1.56"}, "bader_charges_e": {"Co109": 0.11, "O156": -1.48}, "moments_muB": {"cell": 202.14, "Co109": 1.85, "O156": 0.0}, "work_function_eV": 3.54, "d_band_centres_from_the_fermi_level_eV": {"Co109": -1.83}, "cell's_moment_by_method_muB": {"r²SCAN+rVV10": 202.1, "rev-vdW-DF2": 187.2, "optB88-vdW": 186.3, "RPBE": 189.4}, "dipole_e_Å": 1.31}, "the free molecule": {"bonded_neighbours_Å": {"O257": "H258 0.96, H259 0.96", "H258": "O257 0.96"}, "bader_charges_e": {"O257": -1.13, "H258": 0.57}, "homo_lumo_gap_eV": {"r²SCAN+rVV10": 7.22}}, "the bound molecule": {"bonded_neighbours_Å": {"Co109": "O257 2.03, 9 Co at 2.36 to 2.52", "O156": "H166 1.02, P153 1.59", "O257": "H259 0.97, H258 0.98, Co109 2.03", "H258": "O257 0.98"}, "bader_charges_e": {"Co109": 0.2, "O156": -1.49, "O257": -1.22, "H258": 0.64, "sum over the atoms from the gas": 0.04}, "moments_muB": {"cell": 202.0, "Co109": 1.79, "O156": 0.0, "O257": 0.01, "H258": 0.0}, "work_function_eV": 3.37, "dipole_e_Å": 1.45}}, "vibrations": {"method": "r²SCAN+rVV10, harmonic, with imaginary wavenumbers written as negative", "moving_atoms": "H4O4", "zero_point_energy_less_the_reactants_eV": 0.12, "wavenumbers_per_cm": [3629, 3434, 2588, 2207, 1557, 1346, 1176, 1052, 976, 895, 817, 800, 780, 737, 518, 394, 394, 380, 361, 328, 296, 276, 275, 252]}, "positions_Å": "Co109 8.36 5.91 11.99; P153 10.21 8.27 14.84; O156 10.39 6.72 15.14; H166 11.19 6.23 14.72; O257 8.08 5.85 14.00; H258 8.89 6.17 14.43; H259 7.32 6.40 14.26"}, "reactions": [{"sort": "the group's replacement by the co-reactant", "equation": "C₄H₁₀O₃P* + H₂O → BuPO₃H₂ + OH*", "reacting_bonds": {"where_the_path's_search_began": "at a Co atom bonded to nine Co and one O, for the first molecule that was tried", "bonds_to_form": ["H258–O227"], "bonds_to_break": ["O257–H258"], "pairs_that_the_search_drew_together": ["O257–Co104"], "bonds_free_to_break_or_stay": ["O226–Co99", "O227–Co104"]}, "outcome": "One saddle was found on the path.", "values": [{"quantity": "barrier, from the bound molecule to the highest saddle", "eV": {"rev-vdW-DF2": 0.92, "RPBE": 0.73}}, {"quantity": "energy of the highest saddle, from the reactants apart", "eV": {"rev-vdW-DF2": 0.92, "RPBE": 1.82}}, {"quantity": "reaction energy with all the products on the surface, from the reactants apart", "eV": {"optB88-vdW": 0.46, "rev-vdW-DF2": 0.45, "RPBE": 1.32}}, {"quantity": "reaction energy with the by-product in the gas, from the reactants apart", "eV": {"r²SCAN+rVV10": 1.37, "optB88-vdW": 1.68, "rev-vdW-DF2": 1.32, "RPBE": -1.31}}, {"quantity": "desorption energy of the by-product, which includes the surface's relaxation afterwards, with no barrier searched for", "eV": {"r²SCAN+rVV10": 1.33, "optB88-vdW": 1.23, "rev-vdW-DF2": 0.87, "RPBE": -2.63}}], "states": [{"state": "the path's start", "is": "a minimum", "energy_eV": 0.05, "lengths_Å": {"H258–O227": 1.87, "O257–H258": 0.97, "O257–Co104": 2.98, "O226–Co99": 2.1, "O227–Co104": 2.09}, "other_bonds_since_the_reactants": "Co100–O227 and Co109–O257 formed"}, {"state": "the saddle", "is": "a saddle", "lengths_Å": {"H258–O227": 1.16, "O257–H258": 1.22, "O257–Co104": 2.13, "O226–Co99": 2.08, "O227–Co104": 2.83}, "angles_deg": {"O257–H258–O227": 162, "Co104–O227–H258": 56}, "imaginary_wavenumber_per_cm": 415, "bonded_neighbours_Å": {"Co99": "O226 2.08, 9 Co at 2.43 to 2.51", "Co104": "O257 2.13, 9 Co at 2.32 to 2.55", "O226": "P225 1.50, Co99 2.08", "O227": "H258 1.16, P225 1.56, Co100 2.18", "O257": "H259 0.98, H258 1.22, Co109 2.00, Co104 2.13", "H258": "O227 1.16, O257 1.22"}, "bader_charges_e": {"Co99": 0.22, "Co104": 0.15, "O226": -1.5, "O227": -1.48, "O257": -1.25, "H258": 0.65}, "moments_muB": {"cell": 202.16, "Co99": 1.85, "Co104": 1.83, "O226": 0.01, "O227": 0.01, "O257": 0.07, "H258": 0.0}, "work_function_eV": 3.36, "dipole_e_Å": 1.45, "other_bonds_since_the_reactants": "Co100–O227 and Co109–O257 formed"}, {"state": "the path's end", "is": "a minimum", "lengths_Å": {"H258–O227": 1.04, "O257–H258": 3.0, "O257–Co104": 1.97, "O226–Co99": 2.15, "O227–Co104": 3.08}, "bonded_neighbours_Å": {"Co99": "O226 2.15, 9 Co at 2.43 to 2.49", "Co104": "O257 1.97, 9 Co at 2.33 to 2.59", "O226": "P225 1.49, Co99 2.15", "O227": "H258 1.04, P225 1.57, Co100 2.07", "O257": "H259 0.97, Co109 1.94, Co105 1.95, Co104 1.97", "H258": "O227 1.04"}, "bader_charges_e": {"Co99": 0.2, "Co104": 0.22, "O226": -1.5, "O227": -1.48, "O257": -1.23, "H258": 0.67}, "moments_muB": {"cell": 202.15, "Co99": 1.85, "Co104": 1.88, "O226": 0.01, "O227": 0.01, "O257": 0.12, "H258": 0.0}, "work_function_eV": 3.17, "dipole_e_Å": 1.61, "other_bonds_since_the_reactants": "Co100–O227, Co105–O257 and Co109–O257 formed"}, {"state": "the surface after the step", "is": "a minimum", "lengths_Å": {"O257–Co104": 1.94}, "bonded_neighbours_Å": {"Co99": "9 Co at 2.33 to 2.49", "Co104": "O257 1.94, 9 Co at 2.39 to 2.62", "O257": "H259 0.97, Co104 1.94, Co105 1.98, Co109 2.02"}, "bader_charges_e": {"Co99": -0.01, "Co104": 0.24, "O257": -1.24}, "moments_muB": {"cell": 202.32, "Co99": 1.83, "Co104": 1.87, "O257": 0.12}, "work_function_eV": 3.41, "cell's_moment_by_method_muB": {"r²SCAN+rVV10": 202.3, "rev-vdW-DF2": 187.5, "optB88-vdW": 186.6, "RPBE": 189.6}, "dipole_e_Å": 1.42, "other_bonds_since_the_reactants": "Co105–O257 and Co109–O257 formed"}, {"state": "the leaving gas", "is": "a molecule of PC₄H₁₁O₃", "lengths_Å": {"H258–O227": 0.96}, "bonded_neighbours_Å": {"O226": "P225 1.47", "O227": "H258 0.96, P225 1.60", "H258": "O227 0.96"}, "bader_charges_e": {"O226": -1.54, "O227": -1.4, "H258": 0.61}, "homo_lumo_gap_eV": {"r²SCAN+rVV10": 6.79}}], "vibrations_at_its_top": {"method": "r²SCAN+rVV10, harmonic, with imaginary wavenumbers written as negative", "moving_atoms": "C4H13O5P", "zero_point_energy_less_the_reactants_eV": 0.03, "wavenumbers_per_cm": [3408, 3250, 3115, 3086, 3083, 3074, 3027, 3020, 3011, 3008, 2991, 2758, 1624, 1495, 1488, 1479, 1465, 1437, 1395, 1380, 1337, 1331, 1307, 1251, 1229, 1207, 1204, 1160, 1121, 1103, 1079, 1076, 1039, 1034, 968, 919, 900, 896, 845, 812, 780, 768, 752, 735, 715, 670, 548, 506, 470, 435, 407, 377, 350, 327, 305, 284, 277, 247, 227, 201, 173, 168, 145, 133, 128, 112, 76, 58, -414]}, "positions_Å": {"the saddle": "Co99 3.70 4.33 12.09; Co100 4.27 6.70 12.03; Co104 6.10 5.06 11.90; Co109 8.42 5.93 11.98; C221 2.82 5.23 20.10; C222 3.28 6.04 18.90; C223 3.56 5.18 17.68; C224 3.98 6.03 16.49; P225 4.49 5.20 14.98; O226 3.63 4.27 14.17; O227 4.92 6.40 14.09; O228 5.75 4.44 15.55; H229 1.91 4.67 19.87; H230 3.58 4.51 20.41; H231 2.61 5.87 20.96; H232 4.18 6.60 19.16; H233 2.52 6.78 18.64; H234 4.36 4.46 17.91; H235 2.67 4.60 17.42; H236 3.23 6.76 16.23; H237 4.90 6.58 16.73; H238 6.26 3.83 14.96; O257 7.16 5.92 13.54; H258 6.07 6.30 13.93; H259 7.36 5.07 14.00", "the surface after the step": "Co99 3.69 4.36 11.90; Co104 5.98 5.06 12.00; Co105 6.53 7.54 11.93; Co109 8.46 5.89 12.16; O257 6.84 6.17 13.33; H259 6.60 6.54 14.20"}}], "rates": {"about": "Rates are by transition-state theory, from each named method's energies on r²SCAN+rVV10's structures, with a value for each temperature. The spread is the range of the methods' logarithms. rev-vdW-DF2 and optB88-vdW are close kin, so their agreement shows little. Gases are ideal, with their translation, rigid rotation, symmetry number and spin. Calculated vibrations are r²SCAN+rVV10's harmonic ones, of the whole molecule and of the surface's light atoms that it engages. A small imaginary one counts as real, and any under 50 cm⁻¹ is raised to that. Every site is taken to cover 0.2 nm², to match the calculated one, to ignore its neighbours and to trap each molecule that strikes it while it's empty. Desorption follows from that by detailed balance. “At once” marks a constant over kT/h, about 10¹³ s⁻¹, where this theory fails and no spread is given. A reaction's rate is how fast an unreacted site is converted for good, if that were its only reaction. A layer's group that leaves as a molecule counts as lost only once it's in the gas. The rate includes the wait for a molecule, so it can't exceed the collisions, and methods that all reach that limit may still differ on the barrier. Tunnelling, other conformers and a weakly bound molecule's free gliding are left out, so the spread isn't the whole error. These are single steps on an ideal face, and not rates of growth.", "celsius": [150, 250, 350, 450], "gas_pressure_Pa": 10, "log10_collisions_with_a_site_per_second": [4.8, 4.7, 4.7, 4.7], "the_whole_molecule": {"vibrations": "calculated", "entropy_of_adsorption_J_per_mol_K_at_250_C_and_1_bar": -167, "desorption": {"log10_rate_constant_per_second": {"r²SCAN+rVV10": ["at once", "at once", "at once", "at once"], "rev-vdW-DF2": ["at once", "at once", "at once", "at once"], "optB88-vdW": ["at once", "at once", "at once", "at once"]}}, "log10_share_of_sites_taken_if_it_did_not_react": {"r²SCAN+rVV10": [-10.3, -10.8, -11.1, -11.3], "rev-vdW-DF2": [-13.5, -13.3, -13.2, -13.1], "optB88-vdW": [-13.4, -13.3, -13.2, -13.1], "spread": [3.2, 2.5, 2.1, 1.8]}}, "reactions": [{"equation": "C₄H₁₀O₃P* + H₂O → BuPO₃H₂ + OH*", "vibrations": "calculated", "over_its_transition_state_from_the_bound_molecule": {"log10_prefactor_per_second_at_250_C": 13.1, "arrhenius_activation_energy_eV_at_250_C": {"r²SCAN+rVV10": 0.86, "rev-vdW-DF2": 0.85, "optB88-vdW": 0.87}, "log10_rate_constant_per_second": {"rev-vdW-DF2": [2.9, 6.2], "optB88-vdW": [4.7, 7.0]}}, "log10_reverse_rate_constant_per_second": {"rev-vdW-DF2": [8.1, 9.1, 9.8, 10.3], "optB88-vdW": [8.1, 9.1, 9.8, 10.3]}, "desorption_of_its_by_product": {"log10_prefactor_per_second_at_250_C": 22.1, "arrhenius_activation_energy_eV_at_250_C": {"r²SCAN+rVV10": 1.27, "optB88-vdW": 1.16}, "log10_rate_constant_per_second": {"r²SCAN+rVV10": [7.0, 9.9, 11.8, "at once"], "rev-vdW-DF2": [12.5, "at once", "at once", "at once"], "optB88-vdW": [8.2, 10.9, 12.7, "at once"], "spread": [5.5, null, null, null]}}, "log10_chance_that_a_colliding_molecule_reacts_before_it_leaves": {"rev-vdW-DF2": [-15.3, -13.2, -11.7, -10.7], "optB88-vdW": [-15.7, -13.3, -11.8, -10.7]}, "log10_rate_per_site_per_second": {"rev-vdW-DF2": [-10.5, -8.5, -7.0], "optB88-vdW": [-10.9]}}]}, "notes_on_the_results": {"doubts": ["The layer is crowded, in that its weakest molecule gains 0.4 eV less than a lone one in r²SCAN+rVV10. Any one molecule's loss can relieve that, so a fast loss may only thin the layer."]}, "run_times": ["r²SCAN+rVV10 relaxation in our DFT code, with the learned potential PET-MAD choosing the steps, 6 runs (240 to 259 atoms): 987 to 2,130 s each on 32 vCPUs (AMD EPYC, Intel Xeon).", "r²SCAN+rVV10 single point in our DFT code, with a search for lower electronic states, 9 runs (240 to 259 atoms): 585 to 1,307 s each on 32 vCPUs (AMD EPYC, Intel Xeon).", "r²SCAN+rVV10 relaxation of a molecule in our DFT code, with the learned potential PET-MAD choosing the steps, 2 runs (3 to 19 atoms): 14 to 29 s each on 8 vCPUs (AMD EPYC).", "r²SCAN+rVV10 single point of a molecule in our DFT code, with a search for lower electronic states, 2 runs (3 to 19 atoms): 15 to 30 s each on 8 vCPUs (AMD EPYC).", "search for the step's paths with the learned potential PET-MAD and D3(BJ) (259 atoms): 12,165 s on 32 vCPUs (AMD EPYC).", "r²SCAN+rVV10 search for saddles and their ends in our DFT code, with the learned potential PET-MAD choosing the steps (259 atoms): 55,913 s on 32 vCPUs (Intel Xeon).", "anneals by molecular dynamics, and relaxations with a learned potential, and not DFT (240 atoms): 61 s on one shared H100.", "rev-vdW-DF2 single point of a molecule in our DFT code, with a search for lower electronic states, 2 runs (3 to 19 atoms): 9 to 43 s each on 8 vCPUs (AMD EPYC).", "optB88-vdW single point of a molecule in our DFT code, with a search for lower electronic states, 2 runs (3 to 19 atoms): 16 to 46 s each on 8 vCPUs (AMD EPYC).", "RPBE single point of a molecule in our DFT code, with a search for lower electronic states, 2 runs (3 to 19 atoms): 6 to 26 s each on 8 vCPUs (AMD EPYC).", "rev-vdW-DF2 single point in our DFT code, with a search for lower electronic states (256 atoms): 580 s on 32 vCPUs (AMD EPYC).", "optB88-vdW single point in our DFT code, with a search for lower electronic states (256 atoms): 361 s on 32 vCPUs (AMD EPYC).", "RPBE single point in our DFT code, with a search for lower electronic states (256 atoms): 874 s on 32 vCPUs (Intel Xeon).", "rev-vdW-DF2 single points on 4 structures in our DFT code, with a search for lower electronic states (259 atoms): 3,182 s on 32 vCPUs (Intel Xeon).", "optB88-vdW single points on 4 structures in our DFT code, with a search for lower electronic states (259 atoms): 1,410 s on 32 vCPUs (AMD EPYC).", "RPBE single points on 4 structures in our DFT code, with a search for lower electronic states (259 atoms): 1,204 s on 32 vCPUs (AMD EPYC).", "r²SCAN+rVV10 force constants by finite differences in our DFT code, 13 runs (240 to 259 atoms): 2,956 to 10,349 s each on 32 vCPUs (AMD EPYC, Intel Xeon).", "r²SCAN+rVV10 force constants by finite differences in our DFT code, 2 runs (3 to 19 atoms): 57 to 995 s each on 8 vCPUs (AMD EPYC, Intel Xeon)."]}